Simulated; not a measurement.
{"formula": "Mg3In12Bi", "space_group": "P4/mmm", "property": "Bader charges", "method": {"name": "r²SCAN, with Bader's analysis of the density", "program": "our DFT code", "known_error": "In our tests on over 100 crystals, our DFT code's and VASP's mean charges of an element differed by 0.01 e in the median, and by about 0.3 e at most, in perchlorates, where our DFT code's match a calculation with all the electrons."}, "notes": ["Sites are numbered by element in the order of the structure's list, and are given only where an element's atoms differ by 0.05 e or more.", "A Bader charge is not an oxidation state: in a salt it's usually smaller, and in an alloy it also counts how the atoms share the space.", "Our own script averages the atoms' charges, and gives any maximum of the density on a bond between two like atoms of a non-metal or metalloid to those atoms.", "Electrons between the atoms, as in an electride, count as an atom's unless the density has a maximum there.", "The values leave out spin–orbit coupling."], "structure": {"cell": {"a": 4.55, "c": 19.518}, "sites": [["Mg", "1a", 0, 0, 0], ["Mg", "2g", 0, 0, 0.2396], ["In", "1c", 0.5, 0.5, 0], ["In", "1d", 0.5, 0.5, 0.5], ["In", "2h", 0.5, 0.5, 0.2395], ["In", "4i", 0, 0.5, 0.1198], ["In", "4i", 0, 0.5, 0.3613], ["Bi", "1b", 0, 0, 0.5]], "relaxed_in": "r²SCAN", "starting_structure": "a calculated one from the Alexandria database"}, "values": {"mean_charges_e": {"Mg": 1.43, "In": -0.34, "Bi": -0.21}, "charges_of_unlike_sites_e": {"In1": -0.53, "In2": 0.14, "In3": -0.56, "In4": -0.46, "In5": -0.18}, "mean_basin_volumes_Å3": {"Mg": 8.6, "In": 28.9, "Bi": 32.0}}, "ground_state": {"method": "r²SCAN", "program": "our DFT code", "energy_above_hull_meV_per_atom": 59, "magnetic_order": "none"}, "run_times": {"this_property": ["Our DFT code, r²SCAN single point with Bader charges (16 atoms, 256 k-points): 36 s on 16 vCPUs (Intel Xeon)."]}}